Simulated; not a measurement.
{"formula": "Sc3Ag", "space_group": "Imma", "property": "optical response and colour of a metal", "method": {"name": "r²SCAN", "program": "dft", "known_error": "In our tests on 21 metals, its reflectance near 633 nm missed the measured one by 4 percentage points in the median, but by 19 to 28 in copper, TiN and AuAl₂, and in an earlier test by 38 in VN."}, "notes": ["The spectrum is that of independent particles, without local fields or spin–orbit coupling. The free electrons' damping isn't calculated, but taken as 0.1 eV. The transitions between bands are smeared by 0.1 eV, and their lifetimes, which would smooth peaks and dips, are left out.", "A reflectance is a flat surface's at normal incidence, and the colour is that of its mirror reflection in daylight. They and ε are means over polarisations. The film is free-standing and has that mean ε, and the sunlight is AM1.5G. The sphere is far smaller than the wavelength, and a value for a range is a mean over photon energy.", "r²SCAN puts the filled d bands of Ag too high, so any transitions from them begin too low, in a true metal by some tenths of an eV.", "The lowest plasmon is taken as the first energy at which ε₁ rises through zero with an ε₂ under 2, or under 5 if that zero is sharp. The strongest peak of energy loss can lie far higher. Over 8 eV ε₁ often grazes zero, so the plasmon can be many eV wide, and another zero could have counted. Its energy hasn't been tested against measurement."], "values": {"unscreened_plasma_energy_of_free_electrons_eV": 1.47, "least_unscreened_plasma_energy_over_polarisations_eV": 1.31, "polarisation_of_plasmon_and_onset": "along a", "lowest_plasmon_eV": 12.29, "interband_onset_eV": null, "reflectance_percent": {"450 nm": 45, "550 nm": 48, "633 nm": 53, "650 nm": 53}, "permittivity_at_633_nm": {"ε1": -2.4, "ε2": 17}, "interband_ε2": {"0.5 eV": 40, "0.75 eV": 44, "1 eV": 32, "1.25 eV": 28, "1.5 eV": 26, "2 eV": 16, "3 eV": 11, "5 eV": 3.8}, "plasmonic_quality_−ε1/ε2_at_633_nm": 0.14, "colour_CIELAB": {"L*": 75, "a*": 3, "b*": 4, "C*": 5}, "sunlight_absorbed_by_an_opaque_piece_percent": 46, "daylight_through_a_10_nm_film_percent": 32, "width_of_hyperbolic_range_eV": 0.0, "absorption_of_a_small_sphere_in_water_um2_per_um3": {"400 to 700 nm": 19, "700 to 1350 nm": 5.5}, "mean_interband_ε2_from_800_to_2500_nm": 34}, "structure": {"cell": {"a": 6.316, "b": 8.822, "c": 6.387}, "sites": [["Sc", "4e", 0, 0.25, 0.0884], ["Sc", "8g", 0.25, 0.5481, 0.25], ["Ag", "4e", 0, 0.25, 0.5036]], "relaxed_in": "r²SCAN", "starting_structure": "a calculated one from the Alexandria database"}, "ground_state": {"method": "r²SCAN", "program": "dft", "energy_above_hull_meV_per_atom": 16, "magnetic_order": "none"}, "notes_on_the_results": {"notes": ["The free electrons' plasma energy is 1.47 eV (1.7 along a, 1.3 along b and 1.3 along c). The plasmon is given for light polarised along a, where the crystal conducts best. That polarisation's ε₁ first rises through zero at 0.25 eV, but with an ε₂ of 79 that is too damped to count as a plasmon. The lowest zero that is sharp, or has little loss, is the plasmon at 12.29 eV.", "Up to 8 eV, the mean ε₂ of the transitions between bands has a local peak of 7.1 at 6.7 eV. For light polarised along a, the ε₂ of the transitions between bands is already over 1 at 0.3 eV, the lowest energy that is looked at, so no onset is given. A clear window, in which it stays under 1 just above the plasmon, is looked for only where the plasmon lies under 5 eV.", "At 633 nm, by axis, ε is 0.87 + 13i along a, −3.8 + 17i along b and −4.2 + 20i along c. Depending on the polarisation, it reflects 46% along a, 56% along b and 58% along c, a contrast of 12 points.", "Between 0.5 and 5 eV, a small sphere of it in water absorbs with its most prominent peak at 4.68 eV, where its cross-section for each volume is 94 μm² per μm³ and ε is −1.5 + 4.3i for the polarisation that absorbs most. The sphere's plasmon needs ε₁ near −3.5 and a small ε₂.", "From 2.27 eV to 3.27 eV, ε₁ is negative for one polarisation and positive for another, and that is the widest of several such stretches. But to count as hyperbolic it has to be larger in size than ε₂ in both, and no such range is 0.05 eV wide. Within that stretch it comes nearest at 3.04 eV, where ε is 3.0 + 10i along a, −1.5 + 11i along b and −4.5 + 11i along c."]}, "run_times": {"this_property": ["r²SCAN single point with independent-particle optics (8 atoms, 7×7×7 k-mesh, 134 bands, k·p interpolation between the k-points): 1.9 min on 4 vCPUs (AMD EPYC)."]}}